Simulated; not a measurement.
{"series": "Loss of X from Pd(allyl)X as a radical, in the gas", "what_changes": "the ligand X", "about": "These values are gathered from the members' own records, and the series may have further members that aren't given here. A pair of members is compared in the methods that have both. The methods disagree on it if two put it in opposite orders, each by more than any stated margin, and it's otherwise too close to tell if one is within that margin. Signs are counted likewise. A percentage is null where the mean size is within the margin. Agreement between methods doesn't show that they're right.", "quantities": [{"quantity": "the reaction's enthalpy at 298 K, in kJ/mol", "methods_and_checks": ["Single points, in Gaussian bases, on PBE0-D3(BJ) structures, with shared vibrational and spin–orbit terms. CCSD(T) is in a triple-zeta basis, with MP2's correction to quadruple zeta. A member may never have been made. The check that follows covers only the members that are marked as within it. On 30 measured transition metals' bond enthalpies (nearly all to F, Cl or methyl, and none of them to Zr or Hf), ωB97M-V is off by a mean of 18 kJ/mol (4.8%), and passes the marks that were set beforehand."], "members": [{"member": "PdCp(allyl) (X = Cp)", "note": "ωB97M-V's reaction energy is 45 kJ/mol below CCSD(T)'s 364 (both electronic), so the main value is unsure.", "ωB97M-V": 303.3, "PBE0-D3(BJ)": 308.2, "r²SCAN-D4": 320.0, "ωB97M(2)": 349.5, "CCSD(T)": 348.2}, {"member": "Pd(MeCp)(allyl) (X = MeCp, methylcyclopentadienyl)", "note": "ωB97M-V's reaction energy is 49 kJ/mol below CCSD(T)'s 355 (both electronic), so the main value is unsure.", "ωB97M-V": 292.5, "PBE0-D3(BJ)": 297.0, "r²SCAN-D4": 308.9, "ωB97M(2)": 340.7, "CCSD(T)": 341.0}, {"member": "Pd(allyl)2 (X = allyl, allyl)", "note": "ωB97M-V's reaction energy is 36 kJ/mol below CCSD(T)'s 335 (both electronic), so the main value is unsure. The DFT code warned of allyl in CCSD(T) (reference not lowest), so that method's value is less sure.", "ωB97M-V": 285.1, "PBE0-D3(BJ)": 288.9, "r²SCAN-D4": 295.9, "ωB97M(2)": 321.7, "CCSD(T)": 321.5}, {"member": "Pd(allyl)(hfac) (X = hfac, hexafluoroacetylacetonato)", "note": "ωB97M-V's reaction energy is 36 kJ/mol below CCSD(T)'s 456 (both electronic), so the main value is unsure.", "ωB97M-V": 405.2, "PBE0-D3(BJ)": 411.0, "r²SCAN-D4": 435.3, "ωB97M(2)": 438.6, "CCSD(T)": 440.9}], "agreement": {"margin": 4.0, "all methods": {"on_each_member's_sign": {"agree": 4, "disagree": 0}, "on_each_pair's_order": {"agree": 6, "disagree": 0}}, "PBE0-D3(BJ) against ωB97M-V": {"on_each_member's_sign": {"agree": 4, "disagree": 0}, "on_each_pair's_order": {"agree": 6, "disagree": 0}, "mean_difference": 4.75, "mean_absolute_difference_as_percent_of_the_mean_size": 1.5, "mean_absolute_difference_in_changes_between_members_as_percent_of_their_mean_size": 1.7}, "r²SCAN-D4 against ωB97M-V": {"on_each_member's_sign": {"agree": 4, "disagree": 0}, "on_each_pair's_order": {"agree": 6, "disagree": 0}, "mean_difference": 18.5, "mean_absolute_difference_as_percent_of_the_mean_size": 5.8, "mean_absolute_difference_in_changes_between_members_as_percent_of_their_mean_size": 15.7}, "ωB97M(2) against ωB97M-V": {"on_each_member's_sign": {"agree": 4, "disagree": 0}, "on_each_pair's_order": {"agree": 6, "disagree": 0}, "mean_difference": 41.1, "mean_absolute_difference_as_percent_of_the_mean_size": 12.8, "mean_absolute_difference_in_changes_between_members_as_percent_of_their_mean_size": 14.6}, "CCSD(T) against ωB97M-V": {"on_each_member's_sign": {"agree": 4, "disagree": 0}, "on_each_pair's_order": {"agree": 6, "disagree": 0}, "mean_difference": 41.4, "mean_absolute_difference_as_percent_of_the_mean_size": 12.9, "mean_absolute_difference_in_changes_between_members_as_percent_of_their_mean_size": 12.6}}}]}